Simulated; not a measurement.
{"formula": "Cu2ZrSe3", "space_group": "P2_1/m", "property": "relaxed structure and formation energy", "method": {"name": "r²SCAN+rVV10", "program": "dft", "known_error": "On layered crystals in our tests, it missed measured formation enthalpies by 0.08 eV per atom and volumes by 1.9% on average. Its competing phases and elements may have used any of our builds. Put on one zero, their energies agreed within 0.13 meV per atom in nine of ten, but about one magnetic run in fifty ended in another state."}, "notes": ["A learned potential took the relaxation's first steps, and DFT finished it. No distortion of lower symmetry was looked for, except any that an order of spins or orbitals brings, so the crystal may be unstable against one.", "The hull is built from a list of measured and predicted phases of these elements, in the same method. Most of those were relaxed by a learned potential and then loosely by DFT, which in a few left the potential's cell as it was.", "In our tests the cohesive energies of 22 transition metals missed by 0.4 eV per atom on average, and a compound carries its elements' errors in proportion.", "A label such as Cu1 counts that element's sites, in the structure's order.", "The formation energy is relative to fcc Cu, ω-Zr (lower in r²SCAN+rVV10 than its usual form) and trigonal Se.", "r²SCAN+rVV10 puts Cu's and Ag's filled d levels too high, so such a compound's gap is typically 0.6 to 1.1 eV too narrow, and can close."], "caution": "Some of these results are doubtful; see the notes after them.", "structure": {"cell": {"a": 6.99, "b": 3.777, "c": 10.033, "beta": 101}, "sites": [["Cu", "2e", 0.0574, 0.25, 0.424], ["Cu", "2e", 0.582, 0.25, 0.0835], ["Zr", "2e", 0.2465, 0.25, 0.7058], ["Se", "2e", 0.5907, 0.25, 0.8388], ["Se", "2e", 0.7245, 0.25, 0.4955], ["Se", "2e", 0.935, 0.25, 0.1767]], "relaxed_in": "r²SCAN+rVV10", "before_relaxation": {"source": "a calculated one from the Alexandria database", "space_group": "P2_1/m", "cell": {"a": 7.437, "b": 3.812, "c": 10.644, "beta": 105.85}, "sites": [["Cu", "2e", 0.0514, 0.25, 0.4301], ["Cu", "2e", 0.5807, 0.25, 0.0847], ["Zr", "2e", 0.2469, 0.25, 0.7067], ["Se", "2e", 0.583, 0.25, 0.8485], ["Se", "2e", 0.7313, 0.25, 0.4851], ["Se", "2e", 0.9241, 0.25, 0.1891]]}}, "values": {"formation_energy_eV_per_atom": -0.834, "energy_above_hull_meV_per_atom": 45, "cohesive_energy_eV_per_atom": 4.56, "band_gap_eV": 0.47, "gap_is_direct": false, "least_direct_gap_eV": 0.53, "density_g_per_cm3": 5.82, "volume_Å3_per_atom": 21.67, "magnetic_order": "none", "dimensions_of_bonding": 2, "is_polar": false, "nearest_neighbours_Å": {"Cu–Se": 2.45, "Zr–Se": 2.52}, "neighbours": {"Cu1": "4 Se (2 at 2.46, 1 at 2.47 and 1 at 2.56 Å), 2 Cu at 2.65 Å and 3 Zr (1 at 2.88 and 2 at 2.95 Å) [CuSe₄ tetrahedron, angles 97 to 117°]", "Cu2": "4 Se (2 at 2.45 and 2 at 2.47 Å), 2 Cu at 2.64 Å and 2 Zr at 2.92 Å [CuSe₄ tetrahedron, angles 99 to 115°]", "Zr": "5 Se (1 at 2.52, 2 at 2.67 and 2 at 2.80 Å) and 5 Cu (1 at 2.88, 2 at 2.92 and 2 at 2.95 Å)", "Se1": "3 Cu (2 at 2.45 and 1 at 2.47 Å) and 1 Zr at 2.52 Å", "Se2": "3 Cu (2 at 2.46 and 1 at 2.56 Å) and 2 Zr at 2.80 Å", "Se3": "2 Cu at 2.47 Å and 2 Zr at 2.67 Å"}, "shortest_distances_of_other_pairs_Å": {"Zr–Zr": 3.78}, "lowest_mixture_of_other_formulas": [{"formula": "ZrSe2", "space_group": "P-3m1", "share_of_atoms": 0.5, "formation_energy_eV_per_atom": -1.57, "structure_is_from": "the Materials Project"}, {"formula": "Cu3Se2", "space_group": "P-42_1m", "share_of_atoms": 0.417, "formation_energy_eV_per_atom": -0.182, "structure_is_from": "the Materials Project"}, {"formula": "Cu", "share_of_atoms": 0.083}], "energy_above_that_mixture_meV_per_atom": 27}, "notes_on_the_results": {"notes": ["With a gap as narrow as this crystal's, r²SCAN+rVV10 can put the wrong valley lowest, as it does in Ge.", "Through its 4 Se, Cu1 shares edges with 2 Cu and 3 Zr, and corners with 3 Cu (Cu–Se–Cu 100 to 121°) and 2 Zr. Through its 4 Se, Cu2 shares edges with 2 Cu and 2 Zr, and corners with 3 Cu (Cu–Se–Cu 101 to 121°) and 1 Zr. Through its 5 Se, Zr shares edges with 5 Cu and 2 Zr, and corners with 3 Cu.", "The strongest bonds, judged by their lengths, form layers, and the shortest contact between those is Se–Se at 3.68 Å.", "The crystal lies 45 meV per atom above another structure of this formula, one built by analogy with a form of Cu₂ZrTe₃, in space group C2/m. That structure has a formation energy of −0.879 eV per atom and 20.7 Å³ per atom, and is listed with 12 atoms in its primitive cell. On its own mesh of k-points, that structure's gap is 0.5 eV in r²SCAN+rVV10 (a full calculation, which looks between those k-points, may find it up to 1 eV narrower, or closed).", "No moments survive from a start with parallel spins.", "The band gap is indirect, from the zone-boundary point k = (0.5, 0, 0) to a point near k = (0.12, 0, −0.42). The least direct gap lies at a point near k = (0.21, 0, −0.41). Here k is in the reciprocal axes of the conventional cell."]}, "run_times": {"relaxation_and_ground_state": ["The learned potential PET-MAD, first guess at the structure, which DFT may not use (12 atoms): 12 s on 4 vCPUs (AMD EPYC).", "r²SCAN+rVV10 single point (12 atoms, 36 k-points, spin-polarised): 21 s on 4 vCPUs (AMD EPYC).", "r²SCAN+rVV10 single point (12 atoms, 192 k-points): 13 s on 16 vCPUs (AMD EPYC).", "r²SCAN+rVV10 relaxation, 3 runs (12 atoms): from 13 s (150 k-points, 2 steps) to 20 s (70 k-points, 9 steps) on 16 vCPUs (AMD EPYC), summing to 48 s.", "r²SCAN+rVV10 single point with band energies, 3 runs (12 atoms, 80 k-points): from 8 s (bands at 20 k-points) to 17 s (bands at 150 k-points) on 16 vCPUs (AMD EPYC), summing to 36 s.", "r²SCAN+rVV10 single point with band energies (12 atoms, 80 k-points, bands at 10 k-points): 15 s on 4 vCPUs (AMD EPYC).", "Together these used 29 vCPU-minutes."]}}